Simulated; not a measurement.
{"formula": "Cu2AuGe4", "space_group": "C2/m", "property": "optical response and colour of a metal", "method": {"name": "r²SCAN", "program": "dft", "known_error": "In our tests on 21 metals, its reflectance near 633 nm missed the measured one by 4 percentage points in the median, but by 19 to 28 in copper, TiN and AuAl₂, and in an earlier test by 38 in VN."}, "notes": ["The spectrum is that of independent particles, without local fields or spin–orbit coupling. The free electrons' damping isn't calculated, but taken as 0.1 eV. The transitions between bands are smeared by 0.1 eV, and their lifetimes, which would smooth peaks and dips, are left out.", "A reflectance is a flat surface's at normal incidence, and the colour is that of its mirror reflection in daylight. They and ε are means over polarisations. The film is free-standing and has that mean ε, and the sunlight is AM1.5G. The sphere is far smaller than the wavelength, and a value for a range is a mean over photon energy.", "r²SCAN puts the filled d bands of Cu too high, so any transitions from them begin too low, in a true metal by some tenths of an eV.", "The lowest plasmon is taken as the first energy at which ε₁ rises through zero with an ε₂ under 2, or under 5 if that zero is sharp. The strongest peak of energy loss can lie far higher. Over 8 eV ε₁ often grazes zero, so the plasmon can be many eV wide, and another zero could have counted. Its energy hasn't been tested against measurement."], "values": {"unscreened_plasma_energy_of_free_electrons_eV": 7.6, "least_unscreened_plasma_energy_over_polarisations_eV": 7.07, "polarisation_of_plasmon_and_onset": "in the direction in which the crystal conducts best", "lowest_plasmon_eV": 16.33, "interband_onset_eV": null, "reflectance_percent": {"450 nm": 74, "550 nm": 75, "633 nm": 74, "650 nm": 74}, "permittivity_at_633_nm": {"ε1": -20, "ε2": 28}, "interband_ε2": {"0.5 eV": 72, "0.75 eV": 53, "1 eV": 47, "1.25 eV": 43, "1.5 eV": 32, "2 eV": 27, "3 eV": 10, "5 eV": 6.1}, "plasmonic_quality_−ε1/ε2_at_633_nm": 0.71, "colour_CIELAB": {"L*": 89, "a*": -1, "b*": 0, "C*": 1}, "sunlight_absorbed_by_an_opaque_piece_percent": 22, "daylight_through_a_10_nm_film_percent": 14, "width_of_hyperbolic_range_eV": 0.0, "absorption_of_a_small_sphere_in_water_um2_per_um3": {"400 to 700 nm": 9.5, "700 to 1350 nm": 2.6}, "mean_interband_ε2_from_800_to_2500_nm": 47}, "structure": {"cell": {"a": 6.942, "b": 4.016, "c": 8.873, "beta": 104.65}, "sites": [["Cu", "4i", 0.1003, 0, 0.3037], ["Au", "2a", 0, 0, 0], ["Ge", "4i", 0.1998, 0, 0.5947], ["Ge", "4i", 0.3886, 0, 0.1656]], "relaxed_in": "r²SCAN", "starting_structure": "a calculated one from the Alexandria database"}, "ground_state": {"method": "r²SCAN", "program": "dft", "energy_above_hull_meV_per_atom": 158, "magnetic_order": "none"}, "notes_on_the_results": {"notes": ["The free electrons' plasma energy is 7.60 eV (7.9 along b, 7.8 along a and 7.1 perpendicular to the ab plane). The plasmon is given for light polarised in the direction in which the crystal conducts best. With the transitions between bands, the lowest plasmon lies at 16.33 eV, where that polarisation's ε₁ rises through zero and ε₂, with the free electrons' part, is 0.61.", "For light polarised in the direction in which the crystal conducts best, the ε₂ of the transitions between bands is already over 1 at 0.3 eV, the lowest energy that is looked at, so no onset is given. A clear window, in which it stays under 1 just above the plasmon, is looked for only where the plasmon lies under 5 eV.", "The absorption of a small sphere of it in water has no strong, clear peak between 0.5 and 5 eV, but rises to 85 μm² per μm³ by 5 eV. The sphere's plasmon needs ε₁ near −3.5 and a small ε₂.", "The remaining notes are on the crystal's structure and ground state.", "The crystal's structure is within 0.1 Å of space group R-3m."]}, "run_times": {"this_property": ["r²SCAN single point with independent-particle optics (7 atoms, 480 k-points, 120-point k-mesh for the optics, 94 bands, k·p interpolation between the k-points): 90 s on 4 vCPUs (AMD EPYC)."]}}